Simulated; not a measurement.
{"formula": "BaHo2ZnO5", "space_group": "Pnma", "property": "relaxed structure and ground state", "method": {"name": "BLYP", "program": "our DFT code", "in_general": "The crystal is relaxed with density functional theory in our DFT code, a plane-wave PAW code, using BLYP, a GGA functional, with spin. DFT starts from a learned potential's guess (PET-MAD or PET-OMat) where that lies near the starting structure, and from the starting structure too where the guess goes far. A few collinear magnetic orders are tried wherever a moment survives, and the relaxation keeps the starting symmetry unless such an order lowers it. All this is at 0 K, for perfectly ordered crystals, without zero-point energy, spin–orbit coupling, a Hubbard U or long-range dispersion forces.", "caveats": ["Holding 4f in the core can leave false steps in formation energy against La and Lu, which keep it in the valence. We haven't measured them in BLYP. A frozen 4f shell overstates the lanthanides' contraction. In our r²SCAN tests against measured cells, insulators' volumes were typically 2% too large with Pr or Nd and 1 to 2% too small with Dy to Tm, against 0.5% too large with Y, La or Lu.", "Our PAW files hold the 4f electrons of Ho in the core, as those of a trivalent ion, so its 4f moments and levels are left out unless a method treats that shell by name."]}, "notes": ["Ho is calculated as trivalent, with its 4f electrons held in the core, so their moment and levels are left out. Its PAW file is pslibrary's, regenerated by Quantum ESPRESSO 7.5's atomic code with an added f projector that was set by agreement with VASP.", "Holding 4f in the core can leave false steps in formation energy against La and Lu, which keep it in the valence. We haven't measured them in BLYP. A frozen 4f shell overstates the lanthanides' contraction. In our r²SCAN tests against measured cells, insulators' volumes were typically 2% too large with Pr or Nd and 1 to 2% too small with Dy to Tm, against 0.5% too large with Y, La or Lu."], "structure": {"cell": {"a": 12.512, "b": 5.793, "c": 7.21}, "sites": [["Ba", "4c", 0.1027, 0.25, 0.0777], ["Ho", "4c", 0.2082, 0.25, 0.6168], ["Ho", "4c", 0.4258, 0.25, 0.8985], ["Zn", "4c", 0.3516, 0.25, 0.308], ["O", "4c", 0.4005, 0.25, 0.574], ["O", "8d", 0.067, 0.501, 0.6599], ["O", "8d", 0.2245, 0.0003, 0.3565]], "relaxed_in": "BLYP", "starting_structure": "a measured one from the Crystallography Open Database", "before_relaxation": {"space_group": "Pnma", "cell": {"a": 12.348, "b": 5.714, "c": 7.074}, "sites": [["Ba", "4c", 0.0997, 0.25, 0.0765], ["Ho", "4c", 0.208, 0.25, 0.6201], ["Ho", "4c", 0.4256, 0.25, 0.8995], ["Zn", "4c", 0.3504, 0.25, 0.3099], ["O", "4c", 0.4029, 0.25, 0.577], ["O", "8d", 0.0719, 0.503, 0.6618], ["O", "8d", 0.2218, 0.004, 0.3447]]}}, "values": {"volume_Å3_per_atom": 14.52, "density_g_per_cm3": 7.79, "formation_energy_eV_per_atom": -2.982, "band_gap_eV": 3.15, "least_direct_gap_eV": 3.15, "magnetic_order_without_4f_moments": "none"}, "measured": ["Measured at an unlisted temperature: a = 12.348 Å, b = 5.714 Å and c = 7.074 Å (Nakamura et al., Journal of the Ceramic Society of Japan 126, 292, 2018; COD 1549363). The relaxed volume is 4.7% larger. In the measured cell, the relaxed fractional coordinates put every atom within 0.10 Å of its measured place."], "notes_on_the_results": {"notes": ["Relaxed BaHo₂ZnO₅: space group Pnma, 36 atoms in the primitive cell, 14.52 Å³ per atom, 7.79 g/cm³", "Neighbours: Ba has 11 O at 2.76 to 3.37 Å and 1 Zn at 3.25 Å. Ho1 and Ho2 have 7 O at 2.31 to 2.43 Å and 1 Zn at 2.86 to 3.10 Å. Zn has 5 O (1 at 2.01, 2 at 2.06 and 2 at 2.18 Å) and 2 Ho at 2.86 and 3.10 Å [ZnO₅ square pyramid]. O1 has 1 Zn at 2.01 Å, 2 Ho at 2.36 and 2.43 Å and 3 Ba (1 at 2.76 and 2 at 2.90 Å). O2 and O3 have 1 Zn at 2.06 to 2.18 Å, 3 Ho at 2.31 to 2.41 Å and 2 Ba at 2.91 to 3.37 Å. The shortest Ho–Ho distance is 3.40 Å and Ba–Ho 3.58 Å.", "Formation energy: −2.982 eV per atom, from bcc Ba (space group Im-3m), hcp Ho (space group P6_3/mmc), hcp Zn (space group P6_3/mmc) and O₂ molecules.", "Magnetism: no moments survive from a start with parallel spins. Ho's 4f moment is left out, since its 4f electrons are held in the core.", "Band gap (BLYP): 3.15 eV, direct, at Γ."]}, "run_times": {"this_calculation": ["The learned potential PET-OMat, first guess at the structure, which DFT may not use (36 atoms): 9 s on 4 vCPUs (AMD EPYC).", "Our DFT code, BLYP single point (36 atoms, 24 k-points, spin-polarised): 59 s on 4 vCPUs (AMD EPYC).", "Our DFT code, BLYP single point (36 atoms, 105 k-points): 10 s on 16 vCPUs (AMD EPYC).", "Our DFT code, BLYP relaxation (36 atoms, 24 k-points, 8 steps): 36 s on 16 vCPUs (AMD EPYC).", "Our DFT code, BLYP single point with band energies (36 atoms, 16 k-points, bands at 58 k-points): 28 s on 16 vCPUs (Intel Xeon).", "Our DFT code, BLYP single point with band energies, 2 runs (36 atoms, 16 k-points): 34 s (bands at 12 k-points) and 42 s (bands at 15 k-points) on 4 vCPUs (AMD EPYC).", "Together these used 29 vCPU-minutes."]}}